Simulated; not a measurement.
{"formula": "Fe4ZnAl5", "space_group": "Pmmm", "property": "electric field gradients and quadrupole couplings", "method": {"name": "r²SCAN", "program": "dft", "known_error": "In our tests on 74 crystals, none a known magnet or with a U, 83 quadrupole couplings lay typically 10% from the measured ones, but small ones can be far off, and in four salts with nearly degenerate d orbitals Fe's Mössbauer splittings were mostly 1.6 to 3 times too large."}, "notes": ["The gradients are for atoms at rest. Vzz is the tensor's principal value of largest size. A coupling is the size of eQVzz/h, for the isotope's tabulated quadrupole moment Q (Stone, IAEA, INDC(NDS)-0833, 2021). A site's number counts its element's sites in the structure's order.", "The gradients are those of the magnetic state, whose order, uneven filling of the orbitals or slight distortion can give a site a gradient or an asymmetry that the structure's symmetry forbids. Where it makes a site's atoms differ, the largest is given. An NQR line leaves out the hyperfine field of that order, which would split it.", "The remaining notes are on the crystal's structure and ground state.", "r²SCAN puts the magnetic metals Cr, Fe and Co too low in energy beside many of their compounds, so one that has been made can seem unstable, most of all where that element is among its competing phases.", "r²SCAN can give a metal moments that are too large, or that the real one lacks, and can choose the wrong order."], "caution": "Some of these results are doubtful; see the notes after them.", "values": {"sites": {"Fe1": {"Vzz_1e21_V_per_m2": 3.15, "asymmetry": 0.78}, "Fe2": {"Vzz_1e21_V_per_m2": -1.97, "asymmetry": 0.71}, "Zn": {"Vzz_1e21_V_per_m2": -3.69, "asymmetry": 0.3, "isotope": "67Zn", "quadrupole_coupling_size_MHz": 10.9, "highest_NQR_line_MHz": 3.21}, "Al1": {"Vzz_1e21_V_per_m2": -1.02, "asymmetry": 0.13, "Vzz_axis": "along b", "isotope": "27Al", "quadrupole_coupling_size_MHz": 3.61, "highest_NQR_line_MHz": 1.08}, "Al2": {"Vzz_1e21_V_per_m2": -0.24, "asymmetry": 0.44, "Vzz_axis": "along b", "isotope": "27Al", "quadrupole_coupling_size_MHz": 0.868, "highest_NQR_line_MHz": 0.252}, "Al3": {"Vzz_1e21_V_per_m2": -0.85, "asymmetry": 0.17, "Vzz_axis": "along b", "isotope": "27Al", "quadrupole_coupling_size_MHz": 3.0, "highest_NQR_line_MHz": 0.895}}}, "structure": {"cell": {"a": 2.79, "b": 3.366, "c": 13.772}, "sites": [["Fe", "2q", 0, 0, 0.2012], ["Fe", "2q", 0, 0, 0.401], ["Zn", "1a", 0, 0, 0], ["Al", "1h", 0.5, 0.5, 0.5], ["Al", "2t", 0.5, 0.5, 0.1092], ["Al", "2t", 0.5, 0.5, 0.3017]], "relaxed_in": "r²SCAN", "starting_structure": "a calculated one from the Alexandria database"}, "ground_state": {"method": "r²SCAN", "program": "dft", "energy_above_hull_meV_per_atom": 68, "magnetic_order": "antiferromagnetic"}, "notes_on_the_results": {"notes": ["By Löwdin's projections, Al1's p orbital along the axis of Vzz holds 0.92 electrons, and the two across it 0.79 each on average; Al2's p orbital along the axis of Vzz holds 0.94 electrons, and the two across it 0.87 each on average; Al3's p orbital along the axis of Vzz holds 0.91 electrons, and the two across it 0.79 each on average. These counts move charge from anions to cations, so they compare only between sites with like neighbours, and to about 0.03 electron. In our tests an imbalance of under 0.2 electron followed the gradient poorly.", "At Fe1, Fe2 and Zn, a coarser mesh of k-points may change the gradient by up to a quarter, or by 0.04 × 10²¹ V/m² where it is small.", "The remaining notes are on the crystal's structure and ground state.", "The crystal's relaxation began in space group P4/mmm with 10 atoms in the primitive cell, and didn't keep that symmetry.", "Against the structure on which the magnetic orders were first compared, the lowest one's relaxation strains the crystal by up to 10.3%."]}, "run_times": {"this_property": ["r²SCAN single point with electric field gradients, 2 runs (20 atoms, spin-polarised): 51 s (405 k-points) and 89 s (768 k-points) on 16 vCPUs (AMD EPYC).", "r²SCAN single point (20 atoms, 405 k-points, spin-polarised): 67 s on 16 vCPUs (AMD EPYC).", "Together these used 55 vCPU-minutes."]}}